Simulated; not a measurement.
{"formula": "Mg2AuZn", "space_group": "Fm-3m", "property": "relaxed structure and formation energy", "method": {"name": "r²SCAN", "program": "our DFT code", "known_error": "On alloys and other crystals with few anions or none in our tests, it missed measured formation enthalpies by 0.05 eV per atom and volumes by 1.5% on average. Its competing phases and elements may have used any of our builds. Put on one zero, their energies agreed within 0.13 meV per atom in nine of ten, but about one magnetic run in fifty ended in another state."}, "notes": ["A learned potential took the relaxation's first steps, and DFT finished it. No distortion of lower symmetry was looked for, except any that an order of spins or orbitals brings, so the crystal may be unstable against one.", "The values with spin–orbit coupling rest on a further run, with no atom moved. All the others leave it out. In our tests on six compounds, our DFT code and VASP differed by 0.01 eV per atom on average in the coupling's effect on the formation energy.", "The hull is built from a list of measured and predicted phases of these elements, in the same method. Most of those were relaxed by a learned potential and then loosely by DFT, which in a few left the potential's cell as it was.", "In our tests the cohesive energies of 22 transition metals missed by 0.4 eV per atom on average, and a compound carries its elements' errors in proportion.", "The states at the Fermi level are averaged over about 0.1 eV.", "The formation energy is relative to hcp Mg, fcc Au and hcp Zn."], "values": {"formation_energy_eV_per_atom": -0.363, "energy_above_hull_meV_per_atom": 46, "cohesive_energy_eV_per_atom": 2.44, "band_gap_eV": 0.0, "states_at_fermi_level_per_eV_per_atom": 0.27, "unenhanced_sommerfeld_coefficient_mJ_per_K2_per_mol_of_atoms": 0.64, "density_g_per_cm3": 7.47, "volume_Å3_per_atom": 17.28, "magnetic_order": "none", "formation_energy_with_spin_orbit_eV_per_atom": -0.373, "band_gap_with_spin_orbit_eV": 0.0, "states_at_fermi_level_with_spin_orbit_per_eV_per_atom": 0.27, "dimensions_of_bonding": 3, "is_polar": false, "nearest_neighbours_Å": {"Mg–Au": 2.82, "Mg–Zn": 2.82}, "neighbours": {"Mg": "4 Zn at 2.82 Å, 4 Au at 2.82 Å and 6 Mg at 3.26 Å", "Au": "8 Mg at 2.82 Å and 6 Zn at 3.26 Å", "Zn": "8 Mg at 2.82 Å and 6 Au at 3.26 Å"}, "lowest_mixture_of_other_formulas": [{"formula": "Mg5Au3", "space_group": "I4/mcm", "share_of_atoms": 0.571, "formation_energy_eV_per_atom": -0.542, "structure_is_from": "Alexandria"}, {"formula": "MgZn2", "space_group": "P6_3/mmc", "share_of_atoms": 0.214, "formation_energy_eV_per_atom": -0.165, "structure_is_from": "the Materials Project"}, {"formula": "Mg2AuZn3", "space_group": "R-3m", "share_of_atoms": 0.214, "formation_energy_eV_per_atom": -0.299, "structure_is_by_analogy": true}], "energy_above_that_mixture_meV_per_atom": 46}, "structure": {"cell": {"a": 6.515}, "sites": [["Mg", "8c", 0.25, 0.25, 0.25], ["Au", "4a", 0, 0, 0], ["Zn", "4b", 0.5, 0.5, 0.5]], "relaxed_in": "r²SCAN", "before_relaxation": {"source": "a calculated one from the Alexandria database", "space_group": "Fm-3m", "cell": {"a": 6.589}, "sites": [["Mg", "8c", 0.25, 0.25, 0.25], ["Au", "4a", 0, 0, 0], ["Zn", "4b", 0.5, 0.5, 0.5]]}}, "notes_on_the_results": {"notes": ["Another structure of this formula, one built by analogy with a form of Mg₂CuZn, in space group Cmcm, lies 41 meV per atom below the crystal. That structure has a formation energy of −0.404 eV per atom and 17.9 Å³ per atom, and is listed with 8 atoms in its primitive cell. On its own mesh of k-points, that structure's gap is zero in r²SCAN.", "No lower state came from starting with parallel spins."]}, "run_times": {"relaxation_and_ground_state": ["The learned potential PET-MAD, first guess at the structure, which DFT may not use (4 atoms): 13 s on 4 vCPUs (Intel Xeon).", "Our DFT code, r²SCAN single point, 4 runs (4 atoms): from 5 s (8×8×8 k-mesh, light settings) to 7 s (5×5×5 k-mesh, spin-polarised) on 4 vCPUs (Intel Xeon), summing to 24 s.", "Our DFT code, r²SCAN relaxation, 2 runs (4 atoms, 4 steps): 6 s (8×8×8 k-mesh) and 16 s (15×15×15 k-mesh) on 4 vCPUs (Intel Xeon).", "Our DFT code, r²SCAN single point with band energies (4 atoms, 9×9×9 k-mesh, bands at 108 k-points): 8 s on 4 vCPUs (Intel Xeon).", "Our DFT code, r²SCAN single point with density of states (4 atoms, 2,000 k-points): 7 s on 4 vCPUs (Intel Xeon).", "Our DFT code, r²SCAN+SOC single point with density of states (4 atoms, 2,000 k-points): 10 s on 16 vCPUs (Intel Xeon).", "Together these used 7.6 vCPU-minutes."]}}